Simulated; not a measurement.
{"formula": "Sc3In", "space_group": "P6_3/mmc", "property": "relaxed structure and ground state", "method": {"name": "revPBE", "program": "dft", "in_general": "The crystal is relaxed with density functional theory in a plane-wave PAW code, using revPBE, a GGA functional, with spin. DFT starts from a learned potential's guess (PET-MAD or PET-OMat) where that lies near the starting structure, and from the starting structure too where the guess goes far. A few collinear magnetic orders are tried wherever a moment survives, and the relaxation keeps the starting symmetry unless such an order lowers it. All this is at 0 K, for perfectly ordered crystals, without zero-point energy, spin–orbit coupling, a Hubbard U or long-range dispersion forces."}, "caution": "Some of these results are doubtful; see the notes after them.", "structure": {"cell": {"a": 6.476, "c": 5.265}, "sites": [["Sc", "6h", 0.8316, 0.6632, 0.25], ["In", "2c", "1/3", "2/3", 0.25]], "relaxed_in": "revPBE", "starting_structure": "a measured one from the Crystallography Open Database", "before_relaxation": {"space_group": "P6_3/mmc", "cell": {"a": 6.421, "c": 5.183}, "sites": [["Sc", "6h", 0.833, 0.666, 0.25], ["In", "2c", "1/3", "2/3", 0.25]]}}, "values": {"volume_Å3_per_atom": 23.9, "density_g_per_cm3": 4.34, "formation_energy_eV_per_atom": -0.29, "band_gap_eV": 0.0, "magnetic_order": "ferromagnetic", "net_spin_moment_μB_per_formula_unit": 1.53, "largest_atomic_spin_moment_μB": 0.37}, "measured": ["Measured at an unlisted temperature: a = 6.421 Å and c = 5.183 Å (Compton and Matthias, Acta Crystallographica 15, 94, 1962; COD 2310365). The relaxed volume is 3.3% larger. In the measured cell, the relaxed fractional coordinates put every atom within 0.02 Å of its measured place."], "notes_on_the_results": {"notes": ["Relaxed Sc₃In: space group P6_3/mmc, 8 atoms in the primitive cell, 23.90 Å³ per atom, 4.34 g/cm³", "Neighbours: Sc has 8 Sc (2 at 3.20, 4 at 3.24 and 2 at 3.27 Å) and 4 In (2 at 3.22 and 2 at 3.24 Å) [anticuboctahedron]. In has 12 Sc (6 at 3.22 and 6 at 3.24 Å) [anticuboctahedron].", "Formation energy: −0.290 eV per atom, from hcp Sc (space group P6_3/mmc, ferromagnetic in revPBE, unlike the real metal) and tetragonal In (space group I4/mmm).", "Magnetism: ferromagnetic, with a net moment of 1.53 μB per formula unit (μ₀M = 0.187 T). The moments within atomic spheres, whose radii are about 0.4 of each atom's shortest bond and so grow with it, are Sc 0.37 μB. DFT often gives a metal weak moments that the real one lacks, so these may not be real.", "This is the lowest state found from nine collinear starts. On the structure relaxed from parallel spins, rougher runs with fewer k-points give the states these energies in meV per Sc, by the share of Sc–Sc pairs that are opposed: parallel, 0; half at 3.24 Å and half at 4.56 Å (0.2 μB on Sc), +5.0; 1/3 at 3.24 Å and 1/3 at 4.56 Å, +6.2; none at 3.24 Å and half at 4.56 Å (0.2 μB on only 2/3 of the Sc), +11.1. With each relaxed and with the full k-points, the best other state lies 5.1 meV per Sc higher. The list leaves out the state without moments, which lies at +23.", "Band gap (revPBE): none, so it is a metal. The density of states at the Fermi level, averaged over about 0.1 eV, is 1.14 per eV per atom. Its spin polarisation is 49%, in favour of the majority spin."]}, "run_times": {"this_calculation": ["revPBE single point, 11 runs: from 5 s (8 atoms, 252 k-points, light settings) to 31 s (16 atoms, 126 k-points, spin-polarised, light settings) on 4 vCPUs (AMD EPYC), summing to 2.9 min.", "revPBE single point (16 atoms, 320 k-points, spin-polarised): 32 s on 16 vCPUs (Intel Xeon).", "revPBE relaxation (8 atoms, 252 k-points, spin-polarised, 5 steps): 17 s on 4 vCPUs (AMD EPYC).", "revPBE relaxation (16 atoms, 320 k-points, spin-polarised, 4 steps): 26 s on 16 vCPUs (Intel Xeon).", "revPBE single point (8 atoms, 252 k-points, spin-polarised, light settings): 18 s on 4 vCPUs (AMD EPYC).", "revPBE single point with band energies (8 atoms, 640 k-points, bands at 116 k-points, spin-polarised): 16 s on 16 vCPUs (AMD EPYC).", "Together these used 34 vCPU-minutes."]}}